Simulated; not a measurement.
{"material": "MgY on diamond(111)", "family": "contacts to diamond", "design": {"semiconductor": "diamond", "face": "(111)", "contact": "MgY", "termination": null}, "name": "MgY on diamond(111)", "semiconductor": "diamond", "semiconductor_face": "(111)", "contact": "MgY", "contact_structure": "relaxed from COD 1539461", "contact_space_group": "Pm-3m", "spin": "none, so any magnetic order is left out", "terminating_element": null, "segregated_element": null, "method": "Periodic cells of alternating semiconductor and contact, each with two interfaces and its own orientation of the contact, which takes the strain. The learned potential PET-MAD chose each cell's endings and arrangement. Our DFT code then relaxed all but the semiconductor's middle in r²SCAN (PAW, 480 eV). A barrier joins r²SCAN's Fermi level to the bulk's HSE06 band edges through the electrostatic potential in that middle, with spin–orbit coupling in the valence edge. It and the interface energy are means of the cell's two interfaces. The interface energy is against the bulk semiconductor and the strained contact, whose strain energy is the learned potential's, at the chemical potentials given, which are in the middle of any range that is left free, and against the pure element for any added atoms. That with no reservoir has each cell at the potentials that favour it least, of those that the two crystals allow. A relaxation has settled once its forces are under 0.12 eV/Å and the next step promises under 0.03 eV, or once they are under 0.35 eV/Å and two steps have gained under 0.03 eV.", "check_against_measurements": {"summary": "This method failed its comparison with measurements on such contacts. Against published hole barriers of 38 contacts on bare or terminated diamond, it was 0.62 eV off (root mean square), and 0.31 eV too high on average. The difference between two contacts or terminations was 0.66 eV off, which ties with the 0.67 eV of predicting none. Compounds and interface energies are unchecked. That comparison came before terminated faces were made to keep their order, and a rerun of most of those cases was no better. The calculated gap is 5.30 eV, against a measured 5.47 (as quoted by Baumann and Nemanich, Journal of Applied Physics 83, 2072, 1998). So these values are this method's, and aren't known to be a real contact's.", "properties": {}}, "notes": ["every interface is clean and at 0 K; the search lets the outer 3 to 4 Å of each crystal mix, which for a reactive metal can take up most or all of the contact, as that may be only 11 Å thick", "the search is short and can miss the lowest arrangement, and the barriers have no image lowering or band bending", "the k-mesh is shifted to leave out the zone's centre, so states at a band's very edge aren't sampled; a negative barrier means that the Fermi level lies in the band, and its size is rough", "VASP supplied the band edges' small steps from the k-mesh to the true extrema, and the spin–orbit shift"], "electron_barrier_eV": 4.48, "hole_barrier_eV": 0.82, "hse06_band_gap_eV": 5.3, "interface_energy_J_per_m2": 1.86, "interface_energy_with_no_reservoir_J_per_m2": 1.9, "values_are": "means over the cells", "cells_without_a_result": 0, "barrier_standard_error_eV": 0.1, "barrier_standard_error_is": "from the 0.14 eV by which such a contact's cells usually scatter", "chemical_potentials_against_the_elements_eV": {"C": 0.0, "Mg": -0.13, "Y": -0.13}, "cells": [{"contact_face": "(111)", "contact_strains_percent": [-6.7, -6.7], "area_angstrom2": 22.0, "formula": "C62Mg5Y6", "electron_barrier_eV": 4.56, "hole_barrier_eV": 0.74, "interface_energy_J_per_m2": 1.73, "k_mesh": [6, 6, 1], "largest_force_eV_per_angstrom": 0.341, "relaxation_settled": true, "thickest_mixed_layer_angstrom": 0.0, "contact_atoms": 11, "contact_atoms_over_3.6_angstrom_from_the_semiconductors": 5, "structure_from_the_learned_potential": {"lattice_angstrom": [[5.035, 0.0, 0.0], [-2.518, 4.361, 0.0], [-1.257, -0.747, 27.893]], "species": ["Mg", "Y", "C", "C", "C", "C", "C", "C", "C", "C", "C", "C", "C", "C", "C", "C", "C", "C", "C", "C", "C", "C", "C", "C", "C", "C", "C", "C", "C", "C", "C", "C", "C", "C", "C", "C", "C", "C", "C", "C", "C", "C", "C", "C", "C", "C", "C", "C", "C", "C", "C", "C", "C", "C", "C", "C", "C", "C", "C", "C", "C", "C", "C", "C", "Y", "Mg", "Y", "Mg", "Y", "Mg", "Y", "Mg", "Y"], "cartesian_positions_angstrom": [[3.779, 0.742, -9.384], [-1.259, 3.649, -8.715], [2.052, 1.729, -7.957], [0.461, 1.732, -7.953], [1.256, 3.113, -7.955], [2.472, 1.486, -6.439], [0.038, 1.486, -6.437], [1.26, 3.598, -6.436], [-1.262, 3.643, -6.411], [-1.263, 2.203, -5.956], [2.505, 0.002, -5.957], [-2.507, 4.365, -5.955], [1.257, 2.191, -5.821], [3.775, 2.181, -4.38], [2.524, 0.01, -4.379], [5.024, 0.009, -4.381], [1.259, 2.183, -4.339], [1.254, 0.722, -3.861], [-0.004, 2.916, -3.858], [3.774, 0.734, -3.861], [2.52, 2.916, -3.859], [1.259, 0.727, -2.313], [0.0, 2.907, -2.313], [3.777, 0.727, -2.313], [2.518, 2.907, -2.313], [2.518, 1.454, -1.799], [1.259, 3.634, -1.799], [0.0, 1.454, -1.799], [-1.259, 3.634, -1.799], [2.518, 1.454, -0.257], [1.259, 3.634, -0.257], [0.0, 1.454, -0.257], [-1.259, 3.634, -0.257], [-1.259, 2.18, 0.257], [-2.518, 4.361, 0.257], [1.259, 2.18, 0.257], [0.0, 4.361, 0.257], [-1.259, 2.18, 1.799], [-2.518, 4.361, 1.799], [1.259, 2.18, 1.799], [0.0, 4.361, 1.799], [0.0, 2.907, 2.313], [1.259, 0.727, 2.313], [2.518, 2.907, 2.313], [3.777, 0.727, 2.313], [-0.003, 2.911, 3.853], [1.261, 0.725, 3.851], [2.518, 2.906, 3.857], [3.771, 0.718, 3.854], [-0.004, 1.45, 4.33], [2.519, 1.458, 4.377], [1.264, 3.625, 4.375], [-1.268, 3.632, 4.375], [0.0, 1.456, 5.82], [1.247, 3.639, 5.958], [2.522, 1.437, 5.964], [-1.247, 3.641, 5.961], [2.52, -0.006, 6.413], [1.222, 2.154, 6.441], [-1.217, 2.157, 6.443], [-0.002, 0.045, 6.434], [-0.792, 1.909, 7.955], [0.802, 1.91, 7.956], [0.003, 0.531, 7.951], [2.522, -0.004, 8.717], [2.522, 2.903, 9.391], [0.003, 1.448, 10.501], [2.52, -0.007, 11.828], [2.518, 2.901, 12.775], [0.002, 1.447, 13.948], [2.518, -0.005, 15.118], [2.52, 2.903, 16.069], [0.002, 1.45, 17.392]]}, "structure_relaxed_in_r2scan": {"lattice_angstrom": [[5.035, 0.0, 0.0], [-2.518, 4.361, 0.0], [-1.242, -0.732, 27.909]], "species": ["Mg", "Y", "C", "C", "C", "C", "C", "C", "C", "C", "C", "C", "C", "C", "C", "C", "C", "C", "C", "C", "C", "C", "C", "C", "C", "C", "C", "C", "C", "C", "C", "C", "C", "C", "C", "C", "C", "C", "C", "C", "C", "C", "C", "C", "C", "C", "C", "C", "C", "C", "C", "C", "C", "C", "C", "C", "C", "C", "C", "C", "C", "C", "C", "C", "Y", "Mg", "Y", "Mg", "Y", "Mg", "Y", "Mg", "Y"], "cartesian_positions_angstrom": [[3.77, 0.727, -9.459], [-1.266, 3.634, -8.664], [2.043, 1.725, -7.954], [0.465, 1.725, -7.953], [1.254, 3.095, -7.952], [2.477, 1.477, -6.441], [0.034, 1.473, -6.438], [1.256, 3.592, -6.436], [-1.264, 3.637, -6.407], [-1.261, 2.197, -5.961], [2.503, -0.003, -5.961], [-2.512, 4.356, -5.961], [1.256, 2.182, -5.824], [3.778, 2.177, -4.384], [2.52, 0.007, -4.384], [5.027, 0.004, -4.386], [1.258, 2.181, -4.335], [1.253, 0.719, -3.86], [-0.007, 2.916, -3.858], [3.775, 0.729, -3.866], [2.524, 2.914, -3.861], [1.259, 0.727, -2.313], [0.0, 2.907, -2.313], [3.777, 0.727, -2.313], [2.518, 2.907, -2.313], [2.518, 1.454, -1.799], [1.259, 3.634, -1.799], [0.0, 1.454, -1.799], [-1.259, 3.634, -1.799], [2.518, 1.454, -0.257], [1.259, 3.634, -0.257], [0.0, 1.454, -0.257], [-1.259, 3.634, -0.257], [-1.259, 2.18, 0.257], [-2.518, 4.361, 0.257], [1.259, 2.18, 0.257], [0.0, 4.361, 0.257], [-1.259, 2.18, 1.799], [-2.518, 4.361, 1.799], [1.259, 2.18, 1.799], [0.0, 4.361, 1.799], [0.0, 2.907, 2.313], [1.259, 0.727, 2.313], [2.518, 2.907, 2.313], [3.777, 0.727, 2.313], [0.001, 2.911, 3.857], [1.266, 0.724, 3.858], [2.521, 2.907, 3.857], [3.777, 0.725, 3.855], [0.003, 1.451, 4.333], [2.522, 1.464, 4.379], [1.272, 3.629, 4.381], [-1.268, 3.63, 4.377], [0.002, 1.452, 5.822], [1.254, 3.64, 5.96], [2.517, 1.441, 5.96], [-1.25, 3.64, 5.956], [2.521, -0.004, 6.404], [1.222, 2.16, 6.438], [-1.22, 2.159, 6.437], [0.003, 0.042, 6.437], [-0.784, 1.91, 7.951], [0.796, 1.91, 7.953], [0.005, 0.542, 7.951], [2.524, 0.0, 8.662], [2.524, 2.908, 9.456], [-0.001, 1.457, 10.429], [2.524, -0.001, 11.776], [2.522, 2.908, 12.712], [0.008, 1.452, 13.953], [2.529, -0.004, 15.194], [2.527, 2.904, 16.13], [0.017, 1.446, 17.478]]}}, {"contact_face": "(111)", "contact_strains_percent": [-6.7, -6.7], "area_angstrom2": 22.0, "formula": "C68Mg5Y6", "electron_barrier_eV": 4.4, "hole_barrier_eV": 0.89, "interface_energy_J_per_m2": 1.98, "rough_electron_barriers_at_the_semiconductors_upper_and_lower_faces_from_the_field_in_its_middle_eV": [4.58, 4.23], "k_mesh": [6, 6, 1], "largest_force_eV_per_angstrom": 0.175, "relaxation_settled": true, "thickest_mixed_layer_angstrom": 0.0, "contact_atoms": 11, "contact_atoms_over_3.6_angstrom_from_the_semiconductors": 5, "structure_from_the_learned_potential": {"lattice_angstrom": [[5.035, 0.0, 0.0], [-2.518, 4.361, 0.0], [0.001, 0.0, 29.813]], "species": ["Y", "Y", "Mg", "C", "C", "C", "C", "C", "C", "C", "C", "C", "C", "C", "C", "C", "C", "C", "C", "C", "C", "C", "C", "C", "C", "C", "C", "C", "C", "C", "C", "C", "C", "C", "C", "C", "C", "C", "C", "C", "C", "C", "C", "C", "C", "C", "C", "C", "C", "C", "C", "C", "C", "C", "C", "C", "C", "C", "C", "C", "C", "C", "C", "C", "C", "C", "C", "C", "C", "C", "C", "Y", "Mg", "Y", "Mg", "Y", "Mg", "Y", "Mg"], "cartesian_positions_angstrom": [[3.768, 0.721, -12.294], [-1.266, 3.632, -10.413], [1.253, 2.181, -10.21], [3.764, 0.732, -10.09], [3.764, 0.732, -8.563], [2.499, 2.911, -8.467], [-0.008, 2.907, -8.468], [1.245, 0.738, -8.468], [1.246, 3.635, -7.987], [2.507, 1.462, -7.987], [-0.01, 1.461, -7.985], [-1.271, 3.637, -7.973], [1.249, 3.646, -6.424], [-0.016, 1.455, -6.425], [2.516, 1.455, -6.425], [-1.265, 3.636, -6.407], [1.251, 2.184, -5.922], [-0.011, 0.002, -5.911], [-1.268, 2.184, -5.91], [2.51, 0.004, -5.908], [1.253, 2.181, -4.373], [2.51, 4.362, -4.364], [-1.262, 2.18, -4.364], [-0.003, 4.364, -4.365], [1.252, 0.723, -3.856], [-0.004, 2.911, -3.86], [3.771, 0.727, -3.85], [2.512, 2.91, -3.86], [1.259, 0.727, -2.313], [0.0, 2.907, -2.313], [3.777, 0.727, -2.313], [2.518, 2.907, -2.313], [2.518, 1.454, -1.799], [1.259, 3.634, -1.799], [0.0, 1.454, -1.799], [-1.259, 3.634, -1.799], [2.518, 1.454, -0.257], [1.259, 3.634, -0.257], [0.0, 1.454, -0.257], [-1.259, 3.634, -0.257], [-1.259, 2.18, 0.257], [-2.518, 4.361, 0.257], [1.259, 2.18, 0.257], [0.0, 4.361, 0.257], [-1.259, 2.18, 1.799], [-2.518, 4.361, 1.799], [1.259, 2.18, 1.799], [0.0, 4.361, 1.799], [0.0, 2.907, 2.313], [1.259, 0.727, 2.313], [2.518, 2.907, 2.313], [3.777, 0.727, 2.313], [-0.005, 2.906, 3.858], [1.255, 0.72, 3.858], [2.524, 2.905, 3.86], [3.777, 0.728, 3.836], [-0.007, 1.448, 4.355], [1.26, 3.638, 4.353], [2.522, 1.446, 4.352], [-1.259, 3.633, 4.416], [2.51, 1.452, 5.882], [0.004, 1.457, 5.879], [1.261, 3.626, 5.875], [-1.258, 3.632, 6.048], [1.257, 2.181, 6.343], [2.558, 0.022, 6.456], [4.995, 0.026, 6.455], [3.775, 2.137, 6.454], [2.981, 0.268, 7.977], [3.774, 1.646, 7.973], [4.573, 0.265, 7.978], [1.258, 2.184, 8.662], [-1.256, 3.635, 9.415], [3.777, 0.729, 10.498], [1.257, 2.18, 11.813], [-1.264, 3.634, 12.778], [3.772, 0.725, 13.965], [1.252, 2.178, 15.16], [-1.266, 3.63, 16.005]]}, "structure_relaxed_in_r2scan": {"lattice_angstrom": [[5.035, 0.0, 0.0], [-2.518, 4.361, 0.0], [-0.013, 0.008, 29.868]], "species": ["Y", "Y", "Mg", "C", "C", "C", "C", "C", "C", "C", "C", "C", "C", "C", "C", "C", "C", "C", "C", "C", "C", "C", "C", "C", "C", "C", "C", "C", "C", "C", "C", "C", "C", "C", "C", "C", "C", "C", "C", "C", "C", "C", "C", "C", "C", "C", "C", "C", "C", "C", "C", "C", "C", "C", "C", "C", "C", "C", "C", "C", "C", "C", "C", "C", "C", "C", "C", "C", "C", "C", "C", "Y", "Mg", "Y", "Mg", "Y", "Mg", "Y", "Mg"], "cartesian_positions_angstrom": [[3.777, 0.727, -12.312], [-1.258, 3.634, -10.437], [1.259, 2.181, -10.213], [3.78, 0.724, -10.084], [3.778, 0.725, -8.544], [2.517, 2.903, -8.452], [0.007, 2.904, -8.453], [1.261, 0.73, -8.454], [1.262, 3.637, -7.988], [2.522, 1.45, -7.987], [0.0, 1.45, -7.989], [-1.256, 3.634, -8.0], [1.254, 3.641, -6.424], [-0.009, 1.455, -6.426], [2.519, 1.456, -6.423], [-1.262, 3.636, -6.41], [1.255, 2.182, -5.918], [-0.006, 0.005, -5.918], [-1.261, 2.18, -5.911], [2.516, 0.005, -5.914], [1.26, 2.179, -4.369], [2.519, 4.359, -4.37], [-1.257, 2.182, -4.363], [0.003, 4.362, -4.366], [1.259, 0.725, -3.856], [0.003, 2.908, -3.856], [3.78, 0.727, -3.856], [2.518, 2.907, -3.855], [1.259, 0.727, -2.313], [0.0, 2.907, -2.313], [3.777, 0.727, -2.313], [2.518, 2.907, -2.313], [2.518, 1.454, -1.799], [1.259, 3.634, -1.799], [0.0, 1.454, -1.799], [-1.259, 3.634, -1.799], [2.518, 1.454, -0.257], [1.259, 3.634, -0.257], [0.0, 1.454, -0.257], [-1.259, 3.634, -0.257], [-1.259, 2.18, 0.257], [-2.518, 4.361, 0.257], [1.259, 2.18, 0.257], [0.0, 4.361, 0.257], [-1.259, 2.18, 1.799], [-2.518, 4.361, 1.799], [1.259, 2.18, 1.799], [0.0, 4.361, 1.799], [0.0, 2.907, 2.313], [1.259, 0.727, 2.313], [2.518, 2.907, 2.313], [3.777, 0.727, 2.313], [-0.002, 2.911, 3.863], [1.257, 0.726, 3.86], [2.521, 2.909, 3.861], [3.777, 0.729, 3.837], [-0.006, 1.454, 4.357], [1.26, 3.641, 4.354], [2.522, 1.451, 4.356], [-1.259, 3.636, 4.406], [2.512, 1.456, 5.881], [0.006, 1.456, 5.884], [1.257, 3.626, 5.88], [-1.261, 3.633, 6.054], [1.26, 2.18, 6.365], [2.556, 0.023, 6.453], [4.994, 0.021, 6.452], [3.776, 2.133, 6.454], [2.99, 0.273, 7.967], [3.778, 1.638, 7.969], [4.565, 0.274, 7.966], [1.262, 2.18, 8.671], [-1.256, 3.634, 9.474], [3.783, 0.724, 10.438], [1.256, 2.183, 11.796], [-1.259, 3.634, 12.705], [3.774, 0.728, 13.975], [1.252, 2.184, 15.198], [-1.266, 3.638, 15.991]]}}], "run_times": ["structure search with the learned potential PET-MAD, 2 runs (73 to 79 atoms): 352 to 691 s each on 16 vCPUs (AMD EPYC, Intel Xeon).", "r²SCAN relaxation in our DFT code, 2 runs (73 to 79 atoms): 462 to 595 s each on 16 vCPUs (Intel Xeon).", "r²SCAN single point in our DFT code (73 atoms): 133 s on 16 vCPUs (Intel Xeon).", "r²SCAN single point in our DFT code (79 atoms): 50 s on 16 vCPUs (Intel Xeon)."]}